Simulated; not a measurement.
{"material": "amorphous Al₀.₅Sc₀.₅O₁.₀₉N₀.₂₇ on GaN", "family": "amorphous insulators on GaN and silicon carbide", "design": {"channel": "GaN", "host": "Al", "guest": "Sc", "share": 0.5, "nitrogen": 0.2}, "what": "one cell of amorphous Al₀.₅Sc₀.₅O₁.₀₉N₀.₂₇", "formula": "Al25Sc25N14O54", "method": "Quenched from the melt with the learned potential PET-MAD, which also gave the vibrations, and relaxed with its cell in r²SCAN (our DFT code). The gap with vibrations is from one snapshot, so its difference from the gap at rest is noisy. A gap is at Γ. It passes over one filled level for every 20 anions, and up to as many empty ones that are spread over fewer than ten atoms. The optical permittivity is from r²SCAN in VASP.", "check_against_measurements": {"summary": "Barriers for holes were compared with 18 photoemission values from three groups, mostly of simple oxides on GaN. A change of insulator within one group's values was 0.63 eV off, against 1.03 eV for predicting no change, but among the metal oxides alone it was hardly better than predicting no change. Barriers for electrons failed the same check (1.6 eV off, no better than no change), and oxynitrides, the interface's own dipole and the other properties are unchecked.", "properties": {"barrier for holes": {"bar": "missed, with an error in a change of 0.63 eV, where 0.5 was allowed and predicting no change gives 1.03", "least_change_taken_as_resolved": "0.65 eV"}}, "failed": {"barrier for electrons": "an error in a change of 1.63 eV, against a bar of 0.50 and 1.60 for predicting no change"}}, "known_limit": "Against 12 measured cases on GaN and SiC, ten of this method's conduction edges were within about 0.8 eV, as often high as low. MgO's was about 3 eV too low, and that of an oxide of Al and Ti 1.5 eV too high. So a change in the barrier for electrons between insulators was no better than predicting none.", "caveats": ["By our own rule, a cell is partly crystallised if its cations' strongest Bragg peak is over half a perfect crystal's. Glassy ones have 0.15 to 0.4 of it, and some lie between.", "The hybrid's gaps of these glasses can miss those of real films by about 2 eV either way. Silica's is 9.9 eV against a measured 8.9 (Afanas'ev and Stesmans, 2000), and MgO's barriers on GaN are 2.3 eV for holes and 0.1 for electrons, against a measured 1.2 and 2.8 (Supardan and colleagues, 2019)."], "quench_ps": 13.8, "partly_crystallised": false, "gap_ev": {"r2scan": 3.498, "hse06": 4.415, "dielectric_dependent_pbe0": 5.38, "dielectric_dependent_pbe0_with_vibrations": 5.221}, "cations": {"Al": {"anions_around": 4.12, "median_bond_angstrom": 1.815}, "Sc": {"anions_around": 5.48, "median_bond_angstrom": 2.122}}, "largest_force_left_ev_angstrom": 0.028, "structure_from_learned_potential": {"lattice_angstrom": [[11.399, 0.0, 0.0], [0.0, 11.399, 0.0], [0.0, 0.0, 11.399]], "sites_fractional": [["O", 0.397, 0.0065, 0.1109], ["Al", 0.2339, 0.5873, 0.0205], ["O", 0.712, 0.8795, 0.3699], ["O", 0.5226, 0.2305, 0.1493], ["Al", 0.3846, 0.7429, 0.4352], ["O", 0.3165, 0.112, 0.8681], ["Al", 0.929, 0.2086, 0.1802], ["Sc", 0.8038, 0.2432, 0.5528], ["O", 0.3158, 0.1318, 0.3135], ["Al", 0.0605, 0.9971, 0.047], ["O", 0.8441, 0.359, 0.4116], ["O", 0.043, 0.2801, 0.7918], ["N", 0.912, 0.4668, 0.8556], ["Sc", 0.6926, 0.2051, 0.8639], ["O", 0.9715, 0.3232, 0.0791], ["O", 0.4144, 0.1917, 0.5062], ["O", 0.9737, 0.3589, 0.5873], ["O", 0.4225, 0.3311, 0.9672], ["Sc", 0.0291, 0.7985, 0.9031], ["Al", 0.9279, 0.8184, 0.1953], ["O", 0.8138, 0.5914, 0.0099], ["O", 0.6427, 0.6989, 0.5518], ["O", 0.9195, 0.844, 0.5601], ["O", 0.4076, 0.8945, 0.4483], ["O", 0.7885, 0.2088, 0.256], ["Al", 0.9073, 0.3638, 0.7337], ["Sc", 0.5002, 0.2171, 0.3298], ["Sc", 0.1436, 0.5951, 0.2922], ["Al", 0.8424, 0.4863, 0.5049], ["Al", 0.4564, 0.1362, 0.804], ["O", 0.767, 0.4203, 0.6302], ["Sc", 0.5085, 0.6534, 0.9026], ["N", 0.5514, 0.1066, 0.9346], ["Al", 0.7386, 0.3568, 0.2954], ["Sc", 0.5849, 0.5513, 0.4502], ["O", 0.6698, 0.3876, 0.8985], ["N", 0.1999, 0.4475, 0.9345], ["Al", 0.0034, 0.6501, 0.6617], ["O", 0.0653, 0.4602, 0.3508], ["Sc", 0.9438, 0.1062, 0.8116], ["N", 0.1433, 0.0002, 0.4489], ["N", 0.0466, 0.739, 0.2591], ["O", 0.2332, 0.6957, 0.4173], ["Sc", 0.5668, 0.3911, 0.0474], ["O", 0.6602, 0.1569, 0.501], ["Sc", 0.1623, 0.8544, 0.3176], ["O", 0.2552, 0.4836, 0.5595], ["Al", 0.8318, 0.9915, 0.0238], ["N", 0.5073, 0.0276, 0.6926], ["Al", 0.0037, 0.0532, 0.3794], ["Sc", 0.1109, 0.2842, 0.9736], ["O", 0.3494, 0.7009, 0.005], ["O", 0.2481, 0.9516, 0.7014], ["O", 0.4663, 0.6383, 0.3563], ["N", 0.5615, 0.5795, 0.08], ["Sc", 0.4052, 0.8777, 0.6603], ["Al", 0.6769, 0.8573, 0.2198], ["O", 0.187, 0.2546, 0.516], ["O", 0.8928, 0.1151, 0.4718], ["O", 0.7776, 0.7427, 0.1894], ["O", 0.9165, 0.6119, 0.5441], ["O", 0.751, 0.568, 0.4022], ["Al", 0.2406, 0.6362, 0.5691], ["Sc", 0.6099, 0.4556, 0.7395], ["O", 0.2682, 0.5655, 0.1687], ["N", 0.0108, 0.9503, 0.7579], ["O", 0.2238, 0.2147, 0.0937], ["Sc", 0.7494, 0.0527, 0.3654], ["Sc", 0.1426, 0.3639, 0.661], ["O", 0.5739, 0.0648, 0.3031], ["Al", 0.7172, 0.6041, 0.1267], ["Al", 0.5392, 0.1462, 0.5949], ["Al", 0.1942, 0.0156, 0.8342], ["N", 0.6683, 0.6139, 0.799], ["N", 0.7872, 0.04, 0.8792], ["O", 0.3759, 0.7093, 0.5883], ["Sc", 0.3034, 0.8714, 0.0657], ["O", 0.1311, 0.7304, 0.6253], ["O", 0.5196, 0.4597, 0.5813], ["Al", 0.8797, 0.8593, 0.7107], ["Sc", 0.3857, 0.1663, 0.0331], ["O", 0.5933, 0.3665, 0.3519], ["Al", 0.0669, 0.5229, 0.8696], ["Sc", 0.3803, 0.3634, 0.5835], ["O", 0.1765, 0.9047, 0.9476], ["N", 0.0494, 0.1831, 0.2882], ["O", 0.9186, 0.9528, 0.2934], ["Sc", 0.4393, 0.9494, 0.2795], ["O", 0.5334, 0.819, 0.1972], ["N", 0.9449, 0.8747, 0.0417], ["O", 0.7425, 0.4486, 0.1697], ["O", 0.7081, 0.9871, 0.1254], ["O", 0.3136, 0.8141, 0.2323], ["O", 0.1581, 0.9861, 0.1694], ["O", 0.5401, 0.252, 0.7191], ["Al", 0.8185, 0.6061, 0.8548], ["Al", 0.6277, 0.1258, 0.085], ["Al", 0.6342, 0.7362, 0.7027], ["Sc", 0.0373, 0.3155, 0.4171], ["N", 0.5112, 0.8041, 0.7929], ["O", 0.9363, 0.0921, 0.0831], ["O", 0.3037, 0.3265, 0.7351], ["O", 0.7274, 0.8624, 0.7081], ["N", 0.9188, 0.715, 0.7842], ["O", 0.8256, 0.2264, 0.7318], ["O", 0.0912, 0.531, 0.7164], ["Al", 0.2569, 0.1263, 0.4613], ["Al", 0.34, 0.4083, 0.8626], ["O", 0.4453, 0.5132, 0.8214], ["O", 0.09, 0.1018, 0.9247], ["Al", 0.188, 0.135, 0.2196], ["Sc", 0.4326, 0.66, 0.1794], ["Sc", 0.0983, 0.9048, 0.6036], ["Sc", 0.7948, 0.7436, 0.4686], ["Sc", 0.6186, 0.9525, 0.8198], ["Sc", 0.8301, 0.4052, 0.0093], ["O", 0.1022, 0.6485, 0.9591], ["O", 0.7299, 0.2364, 0.0364]]}, "structure_after_r2scan": {"lattice_angstrom": [[11.324, -0.278, -0.175], [-0.278, 11.344, -0.022], [-0.175, -0.022, 11.577]], "sites_fractional": [["O", 0.3972, 0.0057, 0.1011], ["Al", 0.2376, 0.5775, 0.0176], ["O", 0.7012, 0.8765, 0.3666], ["O", 0.5229, 0.2281, 0.1466], ["Al", 0.3869, 0.7433, 0.4287], ["O", 0.3135, 0.1032, 0.8665], ["Al", 0.929, 0.2167, 0.1842], ["Sc", 0.8072, 0.2398, 0.553], ["O", 0.314, 0.1577, 0.3155], ["Al", 0.0643, 0.0031, 0.0549], ["O", 0.8416, 0.3652, 0.4176], ["O", 0.0374, 0.2829, 0.8016], ["N", 0.9073, 0.4642, 0.8594], ["Sc", 0.693, 0.2078, 0.8665], ["O", 0.9751, 0.3318, 0.0838], ["O", 0.4129, 0.1858, 0.5119], ["O", 0.9763, 0.344, 0.594], ["O", 0.4213, 0.3289, 0.9659], ["Sc", 0.0246, 0.7901, 0.9243], ["Al", 0.9304, 0.828, 0.2024], ["O", 0.8176, 0.5982, 0.0095], ["O", 0.6407, 0.6991, 0.5557], ["O", 0.9178, 0.846, 0.5654], ["O", 0.3758, 0.8928, 0.4045], ["O", 0.7888, 0.2144, 0.2568], ["Al", 0.9039, 0.3643, 0.7345], ["Sc", 0.4983, 0.2143, 0.3291], ["Sc", 0.1391, 0.6022, 0.2794], ["Al", 0.8313, 0.4914, 0.5071], ["Al", 0.4545, 0.1266, 0.805], ["O", 0.7714, 0.419, 0.6333], ["Sc", 0.5186, 0.6409, 0.9035], ["N", 0.5526, 0.1033, 0.9339], ["Al", 0.7402, 0.3598, 0.2959], ["Sc", 0.5776, 0.549, 0.4483], ["O", 0.6682, 0.3877, 0.8997], ["N", 0.2015, 0.4439, 0.9262], ["Al", 0.0055, 0.6511, 0.6644], ["O", 0.0655, 0.4705, 0.3547], ["Sc", 0.9428, 0.1095, 0.8128], ["N", 0.1442, 0.0065, 0.4505], ["N", 0.0522, 0.7535, 0.2633], ["O", 0.2383, 0.6843, 0.4084], ["Sc", 0.5711, 0.3847, 0.0475], ["O", 0.6555, 0.1531, 0.5019], ["Sc", 0.1832, 0.8683, 0.3109], ["O", 0.2518, 0.4869, 0.574], ["Al", 0.8337, 0.9975, 0.0299], ["N", 0.506, 0.0191, 0.6949], ["Al", 0.004, 0.0578, 0.3796], ["Sc", 0.107, 0.2841, 0.9786], ["O", 0.3582, 0.6843, 0.9931], ["O", 0.2441, 0.9373, 0.7125], ["O", 0.4697, 0.6451, 0.351], ["N", 0.5658, 0.5728, 0.0801], ["Sc", 0.3987, 0.8661, 0.684], ["Al", 0.6805, 0.8549, 0.2154], ["O", 0.1952, 0.2646, 0.5174], ["O", 0.8922, 0.1165, 0.4691], ["O", 0.7808, 0.7438, 0.1924], ["O", 0.9127, 0.6154, 0.5479], ["O", 0.7436, 0.5722, 0.4053], ["Al", 0.2394, 0.6378, 0.5583], ["Sc", 0.6079, 0.4485, 0.7368], ["O", 0.267, 0.5598, 0.1647], ["N", 0.0178, 0.9595, 0.7565], ["O", 0.2244, 0.2217, 0.0949], ["Sc", 0.7463, 0.0532, 0.3635], ["Sc", 0.1408, 0.3662, 0.671], ["O", 0.5734, 0.0661, 0.2943], ["Al", 0.724, 0.6043, 0.1262], ["Al", 0.5382, 0.1421, 0.5986], ["Al", 0.1789, 0.0083, 0.8335], ["N", 0.6706, 0.611, 0.7962], ["N", 0.79, 0.0444, 0.886], ["O", 0.3793, 0.719, 0.5792], ["Sc", 0.3236, 0.8578, 0.0365], ["O", 0.1334, 0.7284, 0.6153], ["O", 0.5173, 0.451, 0.576], ["Al", 0.8864, 0.8587, 0.7147], ["Sc", 0.3796, 0.1653, 0.0302], ["O", 0.5939, 0.3675, 0.3472], ["Al", 0.065, 0.5183, 0.8703], ["Sc", 0.3677, 0.3568, 0.5831], ["O", 0.1731, 0.903, 0.9555], ["N", 0.0491, 0.1946, 0.2948], ["O", 0.908, 0.9587, 0.2951], ["Sc", 0.4449, 0.94, 0.2548], ["O", 0.5361, 0.8146, 0.1766], ["N", 0.9425, 0.8801, 0.0487], ["O", 0.7513, 0.4531, 0.173], ["O", 0.7087, 0.989, 0.1253], ["O", 0.3088, 0.8063, 0.196], ["O", 0.1538, 0.0021, 0.1832], ["O", 0.5428, 0.2449, 0.7237], ["Al", 0.8205, 0.6031, 0.8554], ["Al", 0.6266, 0.1254, 0.0862], ["Al", 0.6357, 0.7349, 0.7049], ["Sc", 0.0395, 0.3246, 0.4233], ["N", 0.516, 0.7981, 0.8031], ["O", 0.9428, 0.1002, 0.089], ["O", 0.3015, 0.3166, 0.7355], ["O", 0.7331, 0.8629, 0.7171], ["N", 0.9258, 0.7155, 0.7868], ["O", 0.82, 0.2227, 0.7309], ["O", 0.0812, 0.529, 0.7205], ["Al", 0.2584, 0.1353, 0.46], ["Al", 0.3408, 0.402, 0.8599], ["O", 0.4487, 0.5052, 0.8136], ["O", 0.0896, 0.1011, 0.9302], ["Al", 0.1853, 0.1533, 0.2241], ["Sc", 0.4346, 0.6532, 0.1734], ["Sc", 0.0988, 0.9055, 0.5993], ["Sc", 0.7902, 0.7466, 0.4711], ["Sc", 0.6243, 0.9528, 0.8239], ["Sc", 0.8327, 0.4089, 0.0141], ["O", 0.1033, 0.6407, 0.9669], ["O", 0.731, 0.2405, 0.0391]]}, "run_times": ["r²SCAN and HSE06 on the channel's crystal in our DFT code (4 atoms): 11 s on 16 vCPUs (Intel Xeon).", "melt, quench and vibrations of the glass with PET-MAD, 6 runs (118 atoms): 1,931 to 2,620 s each on 4 vCPUs (AMD EPYC).", "r²SCAN relaxation of the glass in our DFT code, 6 runs (118 atoms): 122 to 388 s each on 16 vCPUs (AMD EPYC).", "levels of the glass in our DFT code, once with HSE06 and twice with dielectric-dependent PBE0, 6 runs (118 atoms): 204 to 395 s each on 16 vCPUs (AMD EPYC, Intel Xeon).", "melt and quench of the insulator on the channel with PET-MAD, 10 runs (299 atoms): 754 to 1,615 s each on 16 vCPUs (AMD EPYC, Intel Xeon).", "r²SCAN relaxation of the stack in our DFT code, 10 runs (389 atoms): 342 to 970 s each on 16 vCPUs (Intel Xeon)."]}